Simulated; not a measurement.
{"formula": "B4C", "space_group": "Cm", "property": "a dopant's or impurity's charge states, levels and formation energy", "of": {"defect": "interstitial Si"}, "series": ["Guests between the atoms in B4C (Cm)", "Si between the atoms in different crystals"], "results": {"r²SCAN": {"method": {"name": "r²SCAN supercell at one k-point, searched from several starting structures in PBEsol, with more supplied afterwards, corrected for its size, and set against HSE06's band edges, with the energies of the states that are stable or nearly so from a larger supercell of 315 atoms", "program": "VASP 6.6.1 for the supercells and the alignment of the band edges, and our DFT code for the host's permittivities, gap in HSE06 and competing phases, with our own scripts for the search, the relaxations and the size correction", "known_error": "As it's run here, against 10 measured levels of interstitials (all in Si or Ge), this method was 0.08 eV off on average, or 7% of the gap (18% at worst), where guessing mid-gap is 27% off. Any that it didn't find in the gap (2) count as at its edge. That passed our mark. The tests of the method as it's run here weren't blind: the calculation, and our rules for which values count, were refined after results on those cases had been seen, though nothing was fitted to them. Formation energies were checked only for 8 interstitial 3d metals in Si, and were 0.43 eV (16%) from measured ones on average, and mostly too low.", "formation_energies": "They are VASP's, all lowered by 0.10 eV, which is our DFT code's difference from it on single points at a charge of 0, each with its own elements. That is because VASP's PAW files here are lighter."}, "values": {"host_band_gap_in_HSE06_eV": 3.8, "stable_charges": [4, 0, -1, -2], "further_charges_may_be_stable": true, "transition_levels": [{"charges": "+4/0", "above_valence_band_eV": 0.76, "below_conduction_band_eV": 3.04}, {"charges": "0/-1", "above_valence_band_eV": 2.66, "below_conduction_band_eV": 1.14}, {"charges": "-1/-2", "above_valence_band_eV": 2.83, "below_conduction_band_eV": 0.97}], "formation_energy_with_fermi_level_at_valence_band_top_eV": {"+4": 2.76, "+3": 3.8, "+2": 4.34, "+1": 5.4, "0": 5.78, "-1": 8.45, "-2": 11.27, "-3": 15.71}, "formation_energy_with_fermi_level_in_mid_gap_eV": 5.78, "growth_for_these_energies": {"favours_the_defect": "most", "chemical_potentials_from_elements_at_0_K_eV": {"Si": -0.14}, "in_equilibrium_with": ["solid SiB₁₂C₂ (structure from our own calculations)", "solid SiC from the Materials Project"]}, "unpaired_electrons": {"+4": 0, "0": 0, "-1": 1, "-2": 0}, "capture_of_a_carrier": {"charge_before": -1, "captures": "hole", "zero_phonon_line_eV": 2.66, "relaxation_energy_eV": 0.73, "mean_phonon_energy_meV": null, "huang_rhys_factor": null, "classical_barrier_to_nonradiative_capture_eV": null, "emission_peak_if_radiative_eV": 1.93, "emission_width_at_300_K_eV": null}}, "bader_charges": {"method": "Bader's partition of r²SCAN's density in our DFT code, on VASP's structures and spins, in units of e. They are usually much smaller than formal charges.", "by_the_cell's_charge": {"+4": {"guest": 2.94, "nearest_neighbours": [{"element": "B", "count": 8, "mean_charge": 0.14, "in_the_perfect_crystal": 0.55}, {"element": "C", "count": 2, "mean_charge": -2.73, "in_the_perfect_crystal": -2.64}]}, "0": {"guest": 2.85, "nearest_neighbours": [{"element": "B", "count": 2, "mean_charge": 0.07, "in_the_perfect_crystal": 1.3}, {"element": "C", "count": 2, "mean_charge": -2.66, "in_the_perfect_crystal": -2.64}]}, "−1": {"guest": 2.67, "nearest_neighbours": [{"element": "B", "count": 6, "mean_charge": -0.09, "in_the_perfect_crystal": 0.59}, {"element": "C", "count": 1, "mean_charge": -2.64, "in_the_perfect_crystal": -2.07}]}, "−2": {"guest": 2.73, "nearest_neighbours": [{"element": "B", "count": 6, "mean_charge": -0.13, "in_the_perfect_crystal": 0.59}, {"element": "C", "count": 1, "mean_charge": -2.66, "in_the_perfect_crystal": -2.07}]}}}, "second_code": {"method": "Our DFT code repeated the stable states in r²SCAN as single points on VASP's structures and spins, with its own PAW files and its own energies of the elements. It then searched each for a lower electronic state, with the spin free and the atoms held. The structures, the band edges, any change in a larger supercell and any hydrogen-like estimate are taken from the first calculation, so those aren't checked.", "levels_above_valence_band": {"(+4/0)": {"VASP_eV": 0.76, "dft_eV": 0.76, "difference_as_percent_of_the_gap": 0.2}, "(0/−1)": {"VASP_eV": 2.66, "dft_eV": 2.68, "difference_as_percent_of_the_gap": 0.4}, "(−1/−2)": {"VASP_eV": 2.83, "dft_eV": 2.8, "difference_as_percent_of_the_gap": -0.8}}, "formation_energy_from_the_elements_in_mid_gap": {"VASP_eV": 5.75, "dft_eV": 5.64, "difference_as_percent": -1.8}, "search_by_charge": {"+4": "It found no state more than 0.05 eV lower.", "0": "It found no state more than 0.05 eV lower.", "−1": "It found no state more than 0.05 eV lower.", "−2": "It found no state more than 0.05 eV lower."}}, "g0w0": {"method": "Our DFT code ran G₀W₀ from r²SCAN, without spin–orbit coupling, on the host's own cell, with a k-mesh of 4×4×4, and on the defect's closed shells, with the supercell's 120 sites and one k-point. A closed shell's quasiparticle gives the level with the atoms held, and our own code corrects that for the cell's size, taking its charge as a point. VASP's energy of the relaxation that follows is added where an electron leaves, and subtracted where one arrives. A level that takes several electrons at once is the mean of its steps. These levels weren't converged in the cell's size or checked against measurements, and a d or f level can depend strongly on the functional from which G₀W₀ starts.", "host's_gap_eV": 4.06, "levels": {"(0/−1)": {"r²SCAN's_level_as_percent_of_HSE06's_gap": 70, "G₀W₀'s_level_above_its_valence_band_eV": 2.75, "as_percent_of_its_gap": 68, "steps": [{"from_charge": 0, "to_charge": -1, "G₀W₀'s_level_with_the_atoms_held_eV": 2.76, "r²SCAN's_relaxation_energy_eV": 0.05, "change_in_a_larger_supercell_eV": 0.04}]}, "(−1/−2)": {"r²SCAN's_level_as_percent_of_HSE06's_gap": 74, "G₀W₀'s_level_above_its_valence_band_eV": 2.85, "as_percent_of_its_gap": 70, "steps": [{"from_charge": -2, "to_charge": -1, "G₀W₀'s_level_with_the_atoms_held_eV": 2.54, "r²SCAN's_relaxation_energy_eV": 0.3, "change_in_a_larger_supercell_eV": 0.01}]}}}}, "HSE06": {"method": {"name": "HSE06 supercell at one k-point, with the atoms relaxed from where r²SCAN left them after a search in PBEsol, and from the structures that were supplied afterwards, and corrected for its size, with r²SCAN's changes of energy in a larger supercell of 315 atoms", "program": "Our DFT code, after the semilocal runs in VASP 6.6.1, with our own scripts for the search, the relaxations and the size correction", "known_error": "As it's run here, against 9 measured levels of interstitials (all in Si or Ge), this method was 0.13 eV off on average, or 12% of the gap (28% at worst), where guessing mid-gap is 26% off. Any that it didn't find in the gap (2) count as at its edge. That missed our pass mark, since it lacked over a fifth of the levels. It gave no value for 1 more. The tests of the method as it's run here weren't blind: the calculation, and our rules for which values count, were refined after results on those cases had been seen, though nothing was fitted to them."}, "values": {"host_band_gap_eV": 3.81, "stable_charges": [4, 0, -1, -2], "transition_levels": [{"charges": "+4/0", "above_valence_band_eV": 0.68, "below_conduction_band_eV": 3.13}, {"charges": "0/-1", "above_valence_band_eV": 2.63, "below_conduction_band_eV": 1.18}, {"charges": "-1/-2", "above_valence_band_eV": 2.71, "below_conduction_band_eV": 1.1}], "capture_of_a_carrier": {"charge_before": -1, "captures": "hole", "zero_phonon_line_eV": 2.63, "relaxation_energy_eV": 0.77, "mean_phonon_energy_meV": null, "huang_rhys_factor": null, "classical_barrier_to_nonradiative_capture_eV": null, "emission_peak_if_radiative_eV": 1.86, "emission_width_at_300_K_eV": null}}}, "DD-RSH-CAM": {"method": {"name": "DD-RSH-CAM supercell at one k-point, with the atoms relaxed from where r²SCAN left them after a search in PBEsol, and from the structures that were supplied afterwards, and corrected for its size, with r²SCAN's changes of energy in a larger supercell of 315 atoms", "program": "Our DFT code, after the semilocal runs in VASP 6.6.1, with our own scripts for the search, the relaxations and the size correction", "known_error": "As it's run here, against 9 measured levels of interstitials (all in Si or Ge), this method was 0.23 eV off on average, or 20% of the gap (54% at worst), and mostly too high, where guessing mid-gap is 26% off. Any that it didn't find in the gap (2) count as at its edge. That missed our pass mark, since it lacked over a fifth of the levels. It gave no value for 1 more. The tests of the method as it's run here weren't blind: the calculation, and our rules for which values count, were refined after results on those cases had been seen, though nothing was fitted to them."}, "values": {"host_band_gap_eV": 4.02, "stable_charges": [4, 0, -1, -2], "further_charges_may_be_stable": true, "transition_levels": [{"charges": "+4/0", "above_valence_band_eV": 0.78, "below_conduction_band_eV": 3.23}, {"charges": "0/-1", "above_valence_band_eV": 2.72, "below_conduction_band_eV": 1.29}, {"charges": "-1/-2", "above_valence_band_eV": 2.81, "below_conduction_band_eV": 1.21}], "capture_of_a_carrier": {"charge_before": -1, "captures": "hole", "zero_phonon_line_eV": 2.72, "relaxation_energy_eV": 0.76, "mean_phonon_energy_meV": null, "huang_rhys_factor": null, "classical_barrier_to_nonradiative_capture_eV": null, "emission_peak_if_radiative_eV": 1.96, "emission_width_at_300_K_eV": null}}}}, "agreement": "The functionals r²SCAN, HSE06 and DD-RSH-CAM agree that this defect can turn positive (a donor level) or negative (an acceptor level), and that it is stable at a charge of +4, 0, −1 and −2. A level counts here however deep it is, and needn't dope the crystal. Further charges may be stable in r²SCAN and DD-RSH-CAM. Of the levels that can be compared, (−1/−2) differs most: r²SCAN, HSE06 and DD-RSH-CAM put it 74%, 71% and 70% of the way up their gaps, and differ by 4% of the gap. These results aren't independent: they share the structures that were supplied, the hybrids otherwise start from r²SCAN's structures and spins, or from each other's, and try no other charge, and r²SCAN takes HSE06's band edges.", "formation_energy_from_the_elements_in_mid_gap": {"about": "The guest comes from its element at 0 K, and any atom that it replaces returns to its own, so no compound limits their chemical potentials. The Fermi level is in the middle of HSE06's gap, and each method has its own lowest charge there. The elements have r²SCAN's structures and magnetic orders in each method, but for weak moments and moves worth under 0.05 eV, and any change that r²SCAN found in a larger supercell is added in each. Unless it's noted otherwise, the r²SCAN and rev-vdW-DF2 values are VASP's, shifted by our DFT code's difference from it on single points in r²SCAN. The HSE06 value comes from the same code and supercells as its levels, with no dispersion forces. The rev-vdW-DF2 value comes from single points in VASP on r²SCAN's structures and spins, at each charge within 0.5 eV of the lowest in r²SCAN. HSE06's and rev-vdW-DF2's formation energies haven't been checked against measurements.", "r²SCAN": {"program": "VASP, shifted towards our DFT code", "charge": 0, "energy_eV": 5.64}, "HSE06": {"program": "our DFT code", "charge": 0, "energy_eV": 5.56, "by_charge_with_fermi_level_at_valence_band_top_eV": {"+4": 2.83, "0": 5.56, "−1": 8.19, "−2": 10.9}}, "rev-vdW-DF2": {"program": "VASP, shifted towards our DFT code", "charge": 0, "energy_eV": 5.33}, "agreement": {"on_the_sign": "they agree", "spread_eV": 0.31, "spread_as_percent_of_the_mean_size": 6}}, "explaining_quantities": {"about": "These are for the first supercell, and the charges that came out stable, except those whose energy is only an estimate. Each functional relaxes from the last one's structure, and stops once it's predicted to gain under 8 meV more (16 in r²SCAN, after its first step), so distances may be a few hundredths of an Å off its own minimum, or still the last one's. One k-point can split bonds that should be equal, by as much as 6% for a soft centre in a narrow gap, and so a splitting of that size doesn't show a real distortion. A guest's move off its site may be false too. Orbitals are Kohn–Sham ones at the supercell's one k-point, which misses the band edges, and count from that functional's own valence-band top with no correction for the cell's charge, so they aren't transition levels. The nearest atoms needn't all be bonded.", "host_band_edges_on_r²SCAN's_structure_with_the_mean_potentials_aligned": {"r²SCAN": {"valence_band_top_eV": 0.0, "conduction_band_bottom_eV": 3.24}, "HSE06": {"valence_band_top_eV": -0.43, "conduction_band_bottom_eV": 3.37}}, "host_static_permittivity_in_r²SCAN_principal_values": [7.3, 8.0, 8.2], "r²SCAN": {"moments_and_shares": "within VASP's atomic spheres", "by_charge": {"+4": {"nearest_atoms_Å": {"C": [1.83, 1.89], "B": [2.07, 2.07, 2.08, 2.11, 2.12, 2.13, 2.13, 2.19]}, "largest_move_of_a_host_atom_Å": 1.03, "the_cell's_moment_μB": 0, "highest_filled_orbital": {"eV": -0.5, "percent_on_the_guest": 0}, "lowest_empty_orbital": {"eV": 2.17, "percent_on_the_guest": 17}}, "0": {"nearest_atoms_Å": {"C": [1.75, 1.75], "B": [2.01, 2.09, 2.15]}, "largest_move_of_a_host_atom_Å": 2.46, "the_cell's_moment_μB": 0, "highest_filled_orbital": {"eV": 0.02, "percent_on_the_guest": 3}, "lowest_empty_orbital": {"eV": 1.98, "percent_on_the_guest": 2}}, "-1": {"nearest_atoms_Å": {"B": [1.82, 1.99, 1.99, 2.0, 2.12, 2.14], "C": [1.85]}, "largest_move_of_a_host_atom_Å": 1.89, "the_cell's_moment_μB": 1, "moment_on_the_guest_μB": -0.01, "highest_filled_orbital": {"eV": 1.38, "percent_on_the_guest": 0}, "lowest_empty_orbital": {"eV": 1.89, "percent_on_the_guest": 0}}, "-2": {"nearest_atoms_Å": {"B": [1.83, 1.97, 1.97, 2.02, 2.1, 2.11], "C": [1.85]}, "largest_move_of_a_host_atom_Å": 1.95, "the_cell's_moment_μB": 0, "highest_filled_orbital": {"eV": 1.55, "percent_on_the_guest": 0}, "lowest_empty_orbital": {"eV": 3.31, "percent_on_the_guest": 1}}}}, "HSE06": {"moments_and_shares": "Hirshfeld's and Voronoi's, in our DFT code", "by_charge": {"+4": {"nearest_atoms_Å": {"C": [1.83, 1.89], "B": [2.07, 2.07, 2.09, 2.11, 2.12, 2.12, 2.12, 2.19]}, "largest_move_of_a_host_atom_Å": 1.03, "the_cell's_moment_μB": 0, "highest_filled_orbital": {"eV": -0.57, "percent_on_the_guest": 0}, "lowest_empty_orbital": {"eV": 2.79, "percent_on_the_guest": 15}}, "0": {"nearest_atoms_Å": {"C": [1.74, 1.74], "B": [2.03, 2.09, 2.17]}, "largest_move_of_a_host_atom_Å": 2.47, "the_cell's_moment_μB": 0, "highest_filled_orbital": {"eV": -0.04, "percent_on_the_guest": 3}, "lowest_empty_orbital": {"eV": 2.6, "percent_on_the_guest": 3}}, "-1": {"nearest_atoms_Å": {"B": [1.83, 2.0, 2.0, 2.01, 2.13, 2.14], "C": [1.86]}, "largest_move_of_a_host_atom_Å": 1.89, "the_cell's_moment_μB": 1, "moment_on_the_guest_μB": 0.05, "highest_filled_orbital": {"eV": 1.5, "percent_on_the_guest": 4}, "lowest_empty_orbital": {"eV": 2.46, "percent_on_the_guest": 4}}, "-2": {"nearest_atoms_Å": {"B": [1.84, 1.98, 1.98, 2.03, 2.1, 2.12], "C": [1.86]}, "largest_move_of_a_host_atom_Å": 1.96, "the_cell's_moment_μB": 0, "highest_filled_orbital": {"eV": 1.63, "percent_on_the_guest": 4}, "lowest_empty_orbital": {"eV": 3.91, "percent_on_the_guest": 2}}}}, "DD-RSH-CAM": {"moments_and_shares": "Hirshfeld's and Voronoi's, in our DFT code", "by_charge": {"+4": {"nearest_atoms_Å": {"C": [1.83, 1.89], "B": [2.07, 2.08, 2.09, 2.11, 2.11, 2.12, 2.12, 2.19]}, "largest_move_of_a_host_atom_Å": 1.03, "the_cell's_moment_μB": 0, "highest_filled_orbital": {"eV": -0.58, "percent_on_the_guest": 0}, "lowest_empty_orbital": {"eV": 2.97, "percent_on_the_guest": 14}}, "0": {"nearest_atoms_Å": {"C": [1.74, 1.75], "B": [2.03, 2.09, 2.17]}, "largest_move_of_a_host_atom_Å": 2.47, "the_cell's_moment_μB": 0, "highest_filled_orbital": {"eV": -0.06, "percent_on_the_guest": 3}, "lowest_empty_orbital": {"eV": 2.82, "percent_on_the_guest": 3}}, "-1": {"nearest_atoms_Å": {"B": [1.83, 2.0, 2.0, 2.01, 2.13, 2.14], "C": [1.86]}, "largest_move_of_a_host_atom_Å": 1.9, "the_cell's_moment_μB": 1, "moment_on_the_guest_μB": 0.05, "highest_filled_orbital": {"eV": 1.48, "percent_on_the_guest": 4}, "lowest_empty_orbital": {"eV": 2.68, "percent_on_the_guest": 4}}, "-2": {"nearest_atoms_Å": {"B": [1.84, 1.98, 1.98, 2.03, 2.1, 2.12], "C": [1.87]}, "largest_move_of_a_host_atom_Å": 1.96, "the_cell's_moment_μB": 0, "highest_filled_orbital": {"eV": 1.6, "percent_on_the_guest": 4}, "lowest_empty_orbital": {"eV": 4.1, "percent_on_the_guest": 2}}}}}, "structure": {"host": {"relaxed_in": "r²SCAN", "relaxed_by": "our DFT code", "cell": {"a": 8.752, "b": 5.594, "c": 5.045, "beta": 118.81}, "sites": [["B", "2a", 0, 0, 0], ["B", "2a", 0.1853, 0, 0.6569], ["B", "2a", 0.3835, 0, 0.6313], ["B", "2a", 0.694, 0, 0.8085], ["B", "4b", 0.0249, 0.1624, 0.324], ["B", "4b", 0.1327, 0.2567, 0.1186], ["B", "4b", 0.251, 0.2543, 0.5142], ["B", "4b", 0.3567, 0.1609, 0.3041], ["C", "2a", 0.1965, 0, 0.9944], ["C", "2a", 0.5729, 0, 0.9234], ["C", "2a", 0.8176, 0, 0.701]], "starting_structure": "a calculated one from the Alexandria database"}, "defect_in_r²SCAN": {"supercell_vectors_Å": [[-4.862, 0.0, 8.841], [-8.752, -5.594, 0.0], [8.752, -5.594, 0.0]], "the_16_nearest_atoms_from_the_guest_by_charge_Å": {"+4": [["C", 1.69, 0.0, 0.71], ["C", -0.91, 0.01, 1.65], ["B", -1.48, 0.9, -1.13], ["B", -1.48, -0.91, -1.13], ["B", -2.05, 0.0, 0.39], ["B", 1.58, -1.4, -0.15], ["B", 1.58, 1.4, -0.15], ["B", 0.05, -1.88, -0.99], ["B", 0.05, 1.89, -0.98], ["B", 0.73, 0.01, 2.06], ["B", 1.5, -1.36, -1.95], ["B", 1.5, 1.36, -1.95], ["B", 0.61, -2.83, 0.48], ["B", 0.61, 2.84, 0.48], ["B", -1.0, -1.38, 2.49], ["B", -1.0, 1.39, 2.49]], "0": [["C", 1.6, 0.65, -0.24], ["C", -1.35, 0.66, 0.9], ["B", -0.05, -1.71, 1.05], ["B", 1.62, -0.65, -1.15], ["B", 0.6, -2.0, -0.53], ["B", -0.07, -1.17, -1.89], ["B", -1.24, -0.65, 1.79], ["B", -2.23, 0.65, -0.42], ["B", -1.59, -0.22, -1.88], ["B", 1.36, 2.02, -0.98], ["B", 2.34, 0.64, 1.15], ["B", -1.16, 1.98, 1.7], ["B", 0.33, -1.14, 2.64], ["B", -1.61, 1.56, -1.89], ["B", -0.16, 2.53, -1.8], ["B", -1.91, -2.25, 1.16]], "-1": [["B", 0.73, 0.04, -1.67], ["C", 0.28, -1.59, 0.91], ["B", -1.05, 1.54, 0.68], ["B", -1.98, 0.05, 0.12], ["B", 0.52, 1.12, 1.57], ["B", -1.34, -1.54, 0.57], ["B", 0.97, -0.55, 1.83], ["B", 0.31, -2.53, -0.3], ["B", -0.79, -1.42, 2.28], ["B", 2.46, 0.03, -1.61], ["B", 0.3, 2.84, -0.76], ["B", 1.56, -1.42, -2.1], ["B", -0.96, 1.52, 2.41], ["B", -0.11, 0.11, 3.01], ["B", 1.59, 1.47, -2.14], ["C", -2.78, 0.05, -1.27]], "-2": [["B", 0.68, 0.07, -1.69], ["C", 0.34, -1.59, 0.88], ["B", 0.49, 1.16, 1.51], ["B", -1.97, 0.07, 0.09], ["B", -1.08, 1.58, 0.64], ["B", 0.93, -0.45, 1.83], ["B", -1.37, -1.51, 0.56], ["B", 0.3, -2.47, -0.36], ["B", -0.76, -1.41, 2.22], ["B", 2.42, 0.06, -1.65], ["B", 0.25, 2.83, -0.76], ["B", 1.53, -1.39, -2.14], ["B", -0.17, 0.12, 2.99], ["B", -1.02, 1.55, 2.37], ["C", -1.2, -2.78, -0.34], ["B", 1.54, 1.51, -2.16]]}}}, "notes": {"on all the methods": ["Charges from +4 to −4 were calculated, in a supercell of 120 atoms whose images lie 10.1 Å apart. There, at one mean-value k-point, away from Γ, VASP relaxed 193 defect structures with PBEsol, and then, with r²SCAN, the best at each charge that the defect held. A relaxation stops, often at its first step in the second functional, once it is predicted to gain under 4 meV more in the first or 8 meV in the second (16 after its first step), and that gain is counted. One that runs out of steps may have up to 50 meV left. The size correction (after Kumagai and Oba) uses a static permittivity of 7.3 to 8.2 by axis. Of the structures in PBEsol, 84 began from random places, at charges of +4, +3, +2, +1, 0, −1 and −2. Where PBEsol left other forms near the best there, the lowest few were relaxed in r²SCAN too. Last, 13 in PBEsol began from the best structure of a nearby charge, which led to a lower state at a charge of +1. That stage, with its finds carried to nearby charges, lowered the first supercell's own state by 0.09 eV at +1. After all that, three more structures were supplied, since other runs of ours suggested a lower state or a further stable charge. At +3 there was one that we had reached by relaxations, at this charge or others, from a starting structure with the guest in a host atom's place and that atom beside it. At +1 and 0 there were two that we had reached by relaxations, at this charge or others, from a structure that our searches by DFT had found for another guest in this crystal. Each was relaxed in r²SCAN in the first supercell and, if it was sound there, in the larger one, which decides. That lowered r²SCAN's own state by 0.16 eV at +3, 0.12 eV at +1 and 0.45 eV at 0. Each form that we had reached so was also tried in PBEsol at any nearby charge where it seemed promising, and only the best were supplied.", "But for what was supplied, only its likeliest places and some random ones were calculated, so a lower one may have been missed.", "A guest that takes a host atom's site, and leaves that atom between the others, can count as this defect too, but the search often misses such forms. The values aren't compared with those of the two as separate defects, which may cost less.", "At a charge of −1 and −2 it has in effect taken one C's site in the first supercell, so the atom without a site is the host's.", "Only the nearest neighbours are listed, so longer bonds may be left out.", "Every value leaves out spin–orbit coupling, which in r²SCAN hardly changes the host's gap.", "The host was relaxed with its symmetry kept. On a coarser k-mesh that both codes took, VASP's gap with the supercell's PAW files differs from our DFT code's in HSE06 by −0.003 eV (−0.1%), and in DD-RSH-CAM by −0.001 eV (+0.0%).", "DD-RSH-CAM's share of exact exchange comes from the electronic permittivity in r²SCAN, and wasn't made self-consistent. Fitted to the screening in the random-phase approximation on r²SCAN's bands, its inverse range is 1.51 Å⁻¹.", "The search can still miss a lower structure. In 91 settled defects of a random sample, twelve further random starting structures at each charge that they held lowered the least energy at some Fermi level by over 0.1 eV in 11, in r²SCAN's first supercell. The median of those falls was 0.4 eV (17% of the gap), and the largest 1.9 eV. Counting unstable charges too, 27 of 424 states fell by over 0.1 eV. This record's values include no such further random structures.", "At a charge of +1, the search's last stage replaced its earlier state, for a gain of under 0.5 eV. That earlier state could still be the lower in a larger supercell or a hybrid.", "To scale any error here, 0.1 eV is 2.6% of this crystal's gap in HSE06. The tests and other runs of ours that the methods' notes cite mostly used earlier builds of the programs."], "on r²SCAN": ["Aligned by the mean electrostatic potential, HSE06's valence-band top lies 0.43 eV below r²SCAN's, and its conduction-band bottom 0.13 eV above r²SCAN's, whose gap is 3.24 eV with the supercell's settings. Unless it is said below, a deep level stays put while those edges move, so its depth changes by that edge's shift.", "With r²SCAN, VASP also relaxed the states that are stable or nearly so in a larger supercell, of 315 atoms whose images lie 13.3 Å apart, and corrected them likewise. That changed their energies by −0.01 eV at +4, +0.34 eV at +3, −0.08 eV at +2, −0.15 eV at +1, −0.21 eV at 0, −0.17 eV at −1 and −0.16 eV at −2. The results include those changes, while the structures and the relaxation that follows a capture are the first cell's. Any other charge takes the change of the nearest one that was repeated. Counting from the valence-band top, the first cell alone gave (+4/+3) at 0.69 eV; (+3/0) at 0.85 eV; (0/−1) at 2.62 eV; (−1/−2) at 2.81 eV. A still larger cell might move the formation energy by up to as much again, either way.", "The level (+4/0) takes more than one electron at once (negative U), and there the charge +3 lies 0.28 eV higher, +2 lies 0.07 eV higher and +1 lies 0.38 eV higher.", "At a charge of +4, it has 2 C at 1.83 to 1.89 Å and 8 B at 2.07 to 2.19 Å, and one B atom has moved 1.0 Å away from it. At a charge of 0, it has 2 C at 1.75 Å and 2 B at 2.01 to 2.09 Å, and one B atom has moved 2.5 Å off its site. At a charge of −1, with one unpaired electron and 52% of the atoms' spin on one C and four B, it has 6 B at 1.82 to 2.14 Å and 1 C at 1.85 Å, and one C atom has moved 1.9 Å away from it. At a charge of −2, it has 6 B at 1.83 to 2.11 Å and 1 C at 1.85 Å, and one C atom has moved 2.0 Å away from it.", "At a charge of +2 it or the atoms near it can rearrange, but the best such structure that was found misses being stable by 0.07 eV where it comes nearest: it has 1 C at 1.91 Å and 9 B at 1.92 to 2.25 Å.", "From its element at 0 K, whatever else that would form, it costs 0.14 eV less.", "At a charge of −1 the defect can capture a hole from the valence-band top, which frees 2.66 eV. The atoms then rearrange, by 16.5 amu^½ Å in mass-weighted distance, and give 0.73 eV to phonons, so the emission peaks at 1.93 eV. Of that relaxation, 0.04 eV is the correction for the cell's size, mostly for the ions' polarisation beyond it. The motion and its forces are only those within the cell. An atom moves by 1.5 Å or more, even to the nearest copy of the final structure. Any error in HSE06's gap passes into these energies. So this capture's relaxation may include a step from one well to another, which one pair of parabolas doesn't describe, and no phonon energy, Huang–Rhys factor, barrier or width is given. In our tests of an earlier version of this method in GaN, emission peaks were 0.15 to 0.9 eV too low, or 4 to 26% of its gap.", "With the Fermi level at the valence-band top, the formation energy is 19.96 eV at a charge of −4. By these runs that charge is never stable, and in a larger cell the defect may not keep it.", "The size correction reaches 4.7 eV in the first supercell, so the energy at a charge of +4, +3 and +2 is less sure. The charge −1 is stable by only 0.08 eV, which is within this method's error, so it may not be stable at all. HSE06 often makes so wide a gap too narrow, by a few tenths of an eV or, in the widest, by over 2 eV, so levels may lie further from one edge or both than is given, and one just inside the true gap may be missed. The edges' error also passes into the formation energies of charged states, and of those with a shallow or localised carrier.", "The chemical potentials rest on energies at 0 K in r²SCAN, by our DFT code, of the elements, the host and any competing phases, each relaxed within its symmetry and searched for lower magnetic states in small cells. Those phases were picked from lists of known and predicted crystals by earlier calculations and learned potentials' estimates, so one may have been missed. Unmeasured cells that seem to be only the host with a little of the guest weren't counted.", "The potentials depend on a compound of which our lists have no measured structure. If it isn't really so stable, the defect would usually cost less."], "on HSE06": ["Our DFT code then relaxed the perfect cell and twelve of the defect's structures in HSE06, on the same lattice. The perfect cell's atoms hardly moved. The valence-band top and the gap of 3.81 eV are HSE06's by our DFT code for the crystal's own cell, whose atoms were relaxed likewise, but on a k-mesh and with its symmetry kept. That widened the gap by 0.01 eV.", "At each structure's end our DFT code searched for a lower electronic state, with the net spin free. The atoms were held in that search, so it can miss a state that is lower only once they have moved. For the states that count it found none more than 0.03 eV lower.", "Last, this hybrid relaxed the defect straight from each supplied structure. At +3, +1 and 0 that gave the state that counts, whose gain on relaxing is from there.", "With r²SCAN, VASP also relaxed the states that are stable or nearly so in a larger supercell, of 315 atoms whose images lie 13.3 Å apart, and corrected them likewise. That changed their energies by −0.01 eV at +4, +0.34 eV at +3, −0.08 eV at +2, −0.15 eV at +1, −0.21 eV at 0, −0.17 eV at −1 and −0.16 eV at −2. HSE06 wasn't run in that cell, and its energies at those charges are given the same changes. Any other charge takes the change of the nearest one that was repeated.", "As the Fermi level rises through the gap, the defect's charge goes from +4 to 0, then −1, then −2. (+4/0) lies 0.68 eV above the valence-band top and 3.13 eV below the conduction-band bottom. It takes more than one electron at once (negative U), and there the charge +3 lies 0.34 eV higher, +2 lies 0.10 eV higher and +1 lies 0.54 eV higher. (0/−1) lies 2.63 eV above the valence-band top and 1.18 eV below the conduction-band bottom. (−1/−2) lies 2.71 eV above the valence-band top and 1.10 eV below the conduction-band bottom.", "Counting from the valence-band top, the study from r²SCAN's energies, in HSE06's gap of 3.80 eV on r²SCAN's structure, has (+4/0) at 0.75 eV; (0/−1) at 2.66 eV; (−1/−2) at 2.83 eV.", "At a charge of +4, it has 2 C at 1.83 to 1.89 Å and 8 B at 2.07 to 2.19 Å, and one B atom has moved 1.0 Å away from it. At a charge of 0, it has 2 C at 1.74 Å and 2 B at 2.03 to 2.09 Å, and one B atom has moved 2.5 Å off its site. At a charge of −1, with one unpaired electron and 36% of the atoms' spin on one C and three B, it has 6 B at 1.83 to 2.14 Å and 1 C at 1.86 Å, and one C atom has moved 1.9 Å away from it. At a charge of −2, it has 6 B at 1.84 to 2.12 Å and 1 C at 1.86 Å, and one C atom has moved 2.0 Å away from it.", "At a charge of +2 it can rearrange, but the best such structure that was found misses being stable by 0.10 eV where it comes nearest: it has 1 C at 1.91 Å and 9 B at 1.92 to 2.26 Å.", "The defect's own relaxation in HSE06 gained 0.01 eV at +4, 0.01 eV at +3, 0.01 eV at +2, 0.03 eV at +1, 0.01 eV at 0, 0.03 eV at −1, 0.02 eV at −2, 0.02 eV at −3 and 0.03 eV at −4.", "At a charge of −1 the defect can capture a hole from the valence-band top, which frees 2.63 eV. The atoms then rearrange, by 16.6 amu^½ Å in mass-weighted distance, and give 0.77 eV to phonons, so the emission peaks at 1.86 eV. Of that relaxation, 0.04 eV is the correction for the cell's size, mostly for the ions' polarisation beyond it. The motion and its forces are only those within the cell. An atom moves by 1.5 Å or more, even to the nearest copy of the final structure. Any error in HSE06's gap passes into these energies. So this capture's relaxation may include a step from one well to another, which one pair of parabolas doesn't describe, and no phonon energy, Huang–Rhys factor, barrier or width is given. This hybrid's light, as it's calculated here, wasn't checked against measurement.", "The charge −1 is stable by only 0.04 eV, which is within this method's error, so it may not be stable at all. HSE06 often makes so wide a gap too narrow, by a few tenths of an eV or, in the widest, by over 2 eV, so levels may lie further from one edge or both than is given, and one just inside the true gap may be missed."], "on DD-RSH-CAM": ["Our DFT code then relaxed the perfect cell and twelve of the defect's structures in DD-RSH-CAM, on the same lattice. The perfect cell's atoms hardly moved. The valence-band top and the gap of 4.02 eV are DD-RSH-CAM's by our DFT code for the crystal's own cell, whose atoms were relaxed likewise, but on a k-mesh and with its symmetry kept. That narrowed the gap by 0.01 eV. DD-RSH-CAM's share of exact exchange falls from 100% at short range to 15% at long range, which is the inverse of the crystal's electronic permittivity, and is half way between at 0.3 Å.", "At each structure's end our DFT code searched for a lower electronic state, with the net spin free. The atoms were held in that search, so it can miss a state that is lower only once they have moved. For the states that count it found none more than 0.03 eV lower.", "Last, this hybrid relaxed the defect straight from each supplied structure. At +3, +1 and 0 that gave the state that counts, whose gain on relaxing is from there.", "With r²SCAN, VASP also relaxed the states that are stable or nearly so in a larger supercell, of 315 atoms whose images lie 13.3 Å apart, and corrected them likewise. That changed their energies by −0.01 eV at +4, +0.34 eV at +3, −0.08 eV at +2, −0.15 eV at +1, −0.21 eV at 0, −0.17 eV at −1 and −0.16 eV at −2. DD-RSH-CAM wasn't run in that cell, and its energies at those charges are given the same changes. Any other charge takes the change of the nearest one that was repeated.", "As the Fermi level rises through the gap, the defect's charge goes from +4 to 0, then −1, then −2. (+4/0) lies 0.78 eV above the valence-band top and 3.23 eV below the conduction-band bottom. It takes more than one electron at once (negative U), and there the charge +3 lies 0.33 eV higher, +2 lies 0.06 eV higher and +1 lies 0.53 eV higher. (0/−1) lies 2.72 eV above the valence-band top and 1.29 eV below the conduction-band bottom. (−1/−2) lies 2.81 eV above the valence-band top and 1.21 eV below the conduction-band bottom.", "Counting from the valence-band top, the study from r²SCAN's energies, in HSE06's gap of 3.8 eV, has (+4/0) at 0.75 eV; (0/−1) at 2.66 eV; (−1/−2) at 2.83 eV. That puts (+4/0) 3.04 eV, (0/−1) 1.14 eV and (−1/−2) 0.97 eV below HSE06's conduction-band bottom.", "At a charge of +4, it has 2 C at 1.83 to 1.89 Å and 8 B at 2.07 to 2.19 Å, and one B atom has moved 1.0 Å away from it. At a charge of 0, it has 2 C at 1.75 Å and 2 B at 2.03 to 2.09 Å, and one B atom has moved 2.5 Å off its site. At a charge of −1, with one unpaired electron and 35% of the atoms' spin on one C and three B, it has 6 B at 1.83 to 2.14 Å and 1 C at 1.86 Å, and one C atom has moved 1.9 Å away from it. At a charge of −2, it has 6 B at 1.84 to 2.12 Å and 1 C at 1.87 Å, and one C atom has moved 2.0 Å away from it.", "At a charge of +2 it can rearrange, but the best such structure that was found misses being stable by 0.06 eV where it comes nearest: it has 1 C at 1.91 Å and 9 B at 1.93 to 2.25 Å.", "The defect's own relaxation in DD-RSH-CAM gained 0.01 eV at +4, 0.01 eV at +3, 0.00 eV at +2, 0.03 eV at +1, 0.02 eV at 0, 0.03 eV at −1, 0.02 eV at −2, 0.03 eV at −3 and 0.03 eV at −4.", "At a charge of −1 the defect can capture a hole from the valence-band top, which frees 2.72 eV. The atoms then rearrange, by 16.6 amu^½ Å in mass-weighted distance, and give 0.76 eV to phonons, so the emission peaks at 1.96 eV. Of that relaxation, 0.04 eV is the correction for the cell's size, mostly for the ions' polarisation beyond it. The motion and its forces are only those within the cell. An atom moves by 1.5 Å or more, even to the nearest copy of the final structure. Any error in DD-RSH-CAM's gap passes into these energies. So this capture's relaxation may include a step from one well to another, which one pair of parabolas doesn't describe, and no phonon energy, Huang–Rhys factor, barrier or width is given. This hybrid's light, as it's calculated here, wasn't checked against measurement.", "The charge −1 is stable by only 0.04 eV, which is within this method's error, so it may not be stable at all."]}, "run_times": ["HSE06 single point, with a search for lower states, in our DFT code (120 atoms): 161 s on 8 vCPUs (AMD EPYC).", "HSE06 relaxation, with a search for lower states, in our DFT code, 4 runs (120 to 121 atoms): 82 to 429 s each on 8 vCPUs (AMD EPYC, Intel Xeon).", "HSE06 band edges of the host in our DFT code (15 atoms): 17 s on 16 vCPUs (AMD EPYC).", "HSE06 relaxation of the host's own cell in our DFT code (15 atoms): 28 s on 8 vCPUs (AMD EPYC).", "HSE06 band edges of the host in our DFT code (15 atoms): 174 s on 8 vCPUs (Intel Xeon).", "HSE06 relaxation, with a search for lower states, in our DFT code, 6 runs (121 atoms): 12 to 22 s each on one H200.", "DD-RSH-CAM single point, with a search for lower states, in our DFT code (120 atoms): 174 s on 8 vCPUs (AMD EPYC).", "DD-RSH-CAM relaxation, with a search for lower states, in our DFT code, 4 runs (120 to 121 atoms): 95 to 1,076 s each on 8 vCPUs (AMD EPYC, Intel Xeon).", "DD-RSH-CAM band edges of the host in our DFT code (15 atoms): 22 s on 16 vCPUs (AMD EPYC).", "DD-RSH-CAM relaxation of the host's own cell in our DFT code (15 atoms): 44 s on 8 vCPUs (AMD EPYC).", "DD-RSH-CAM band edges of the host in our DFT code (15 atoms): 63 s on 8 vCPUs (AMD EPYC).", "DD-RSH-CAM relaxation, with a search for lower states, in our DFT code, 6 runs (121 atoms): 16 to 27 s each on one H200.", "HSE06 relaxation, with a search for lower states, in our DFT code, 3 runs (121 atoms): 16 to 17 s each on one H100.", "HSE06 single point, with a search for lower states, in our DFT code (121 atoms): 9 s on one H200.", "DD-RSH-CAM relaxation, with a search for lower states, in our DFT code, 3 runs (121 atoms): 17 to 24 s each on one H100.", "DD-RSH-CAM single point, with a search for lower states, in our DFT code (121 atoms): 13 s on one H200.", "HSE06 single point of a reference in our DFT code (2 atoms): 7 s on 8 vCPUs (AMD EPYC).", "r²SCAN single point, with a search for lower states, in our DFT code, 5 runs (120 to 121 atoms): 45 to 107 s each on 8 vCPUs (AMD EPYC, AMD EPYC 9755, Intel Xeon).", "r²SCAN single point of a reference in our DFT code (2 atoms): 2 s on 8 vCPUs (AMD EPYC).", "G₀W₀ of the host in our DFT code (15 atoms): 17 s on 16 vCPUs (AMD EPYC).", "G₀W₀ of a doped supercell in our DFT code, 2 runs (121 atoms): 67 to 99 s each on 16 vCPUs (AMD EPYC 9755, Intel Xeon)."]}